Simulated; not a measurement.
{"formula": "ZnIn3", "space_group": "R-3m", "property": "Bader charges", "method": {"name": "r²SCAN, with Bader's analysis of the density", "program": "our DFT code", "known_error": "In our tests on over 100 crystals, our DFT code's and VASP's mean charges of an element differed by 0.01 e in the median, and by about 0.3 e at most, in perchlorates, where our DFT code's match a calculation with all the electrons."}, "notes": ["Sites are numbered by element in the order of the structure's list, and are given only where an element's atoms differ by 0.05 e or more.", "A Bader charge is not an oxidation state: in a salt it's usually smaller, and in an alloy it also counts how the atoms share the space.", "Our own script averages the atoms' charges, and gives any maximum of the density on a bond between two like atoms of a non-metal or metalloid to those atoms.", "Electrons between the atoms, as in an electride, count as an atom's unless the density has a maximum there."], "values": {"mean_charges_e": {"Zn": -0.1, "In": 0.03}, "charges_of_unlike_sites_e": {"In1": -0.02, "In2": 0.06}, "mean_basin_volumes_Å3": {"Zn": 19.0, "In": 25.4}}, "structure": {"cell": {"a": 3.587, "c": 25.679}, "sites": [["Zn", "3a", 0, 0, 0], ["In", "3b", 0, 0, 0.5], ["In", "6c", 0, 0, 0.2581]], "relaxed_in": "r²SCAN", "starting_structure": "a calculated one from the Alexandria database"}, "ground_state": {"method": "r²SCAN", "program": "our DFT code", "energy_above_hull_meV_per_atom": 60, "magnetic_order": "none"}, "run_times": {"this_property": ["Our DFT code, r²SCAN single point with Bader charges (4 atoms, 2,700 k-points): 27 s on 4 vCPUs (AMD EPYC)."]}}